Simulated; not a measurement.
{"formula": "TiTa3Nb2", "space_group": "Cmmm", "property": "magnetic ground state among collinear orders", "method": {"name": "r²SCAN", "program": "dft", "known_error": "On metals with no moment on V to Ni or in an f shell in our tests, it told rightly whether a magnet has a net moment or is an antiferromagnet in 4 of 7, gave moments to 7 of 18 that have no magnetic order, and made weak magnets' moments several times too large. Its competing phases and elements may have used any of our builds. Put on one zero, their energies agreed within 0.13 meV per atom in nine of ten, but about one magnetic run in fifty ended in another state."}, "notes": ["The moments are spins alone, and a site's is that within a sphere whose radius is about 0.4 of its atom's shortest bond.", "A label such as Ta2 counts that element's sites, in the structure's order.", "The values with spin–orbit coupling rest on a further run, with no atom moved and the spins started along c. All the others leave it out.", "r²SCAN can give a metal moments that are too large, or that the real one lacks, and can choose the wrong order."], "caution": "Some of these results are doubtful; see the notes after them.", "structure": {"cell": {"a": 4.635, "b": 13.994, "c": 3.312}, "sites": [["Ti", "2a", 0, 0, 0], ["Ta", "2c", 0.5, 0, 0.5], ["Ta", "4i", 0, 0.3336, 0], ["Nb", "4j", 0, 0.1662, 0.5]], "relaxed_in": "r²SCAN", "starting_structure": "a calculated one from the Alexandria database"}, "values": {"magnetic_order": "antiferromagnetic", "kind_of_order_is_decided_in_this_method": true, "net_moment_μB_per_formula_unit": 0.0, "site_moments_μB": {"Ti": [0.67, -0.67], "Ta2": [0.11, -0.11]}, "with_spin_orbit": {"sizes_of_spin_moments_μB": {"Ti": 0.63}}, "without_it_on_the_same_k_points": {"sizes_of_spin_moments_μB": {"Ti": 0.67}}, "list_of_orders": [{"order": "the ground state's order (spins opposed in all of the Ti–Ti pairs at 3.32 Å, none at 4.65 Å and none at 7.33 Å)", "energy_meV_per_magnetic_atom": -7.2}, {"order": "parallel spins (0.3 μB on Ti)", "energy_meV_per_magnetic_atom": 0}, {"order": "spins opposed in all of the Ti–Ti pairs at 3.32 Å, all at 4.65 Å and half at 7.33 Å", "energy_meV_per_magnetic_atom": 0.4}, {"order": "spins opposed in half of the Ti–Ti pairs at 3.32 Å, none at 4.65 Å and none at 7.33 Å (0.3 μB on Ti)", "energy_meV_per_magnetic_atom": 1.1}]}, "ground_state": {"method": "r²SCAN", "program": "dft", "energy_above_hull_meV_per_atom": 41}, "notes_on_the_results": {"notes": ["By their coarse meshes of k-points, the list's energies can be several meV off.", "Spins are opposed in all of the Ti–Ti pairs at 3.31 Å and in none at 4.64 Å. The spins form alternating (001) layers, 3.3 Å apart.", "This is the lowest state found from nine collinear starts. The list's distances and energies, per Ti, are from rougher runs with fewer k-points, on the structure relaxed from parallel spins. With the two compared states relaxed and with the full k-points, this state lies 12.4 meV per Ti below parallel spins. The list leaves out further states, from +9.0 up."]}}